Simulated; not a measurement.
{"formula": "Ba2AmTiO6", "space_group": "Fm-3m", "property": "refractive index and optical absorption", "method": {"name": "r²SCAN by independent particles, moved to HSE06's gap, without excitons, local fields, phonons or spin–orbit coupling", "program": "dft", "known_error": "We have no test on magnets, and in our tests on 54 other crystals with direct gaps over 1.2 eV, it missed the refractive index measured below the gap by 3% on average."}, "notes": ["Spin–orbit coupling, which is left out, splits a partly filled f shell, and may change the gap and this spectrum markedly.", "The onsets share the error of HSE06's gap. We have no test on such magnets, and in our tests on four magnetic dioxides of actinides HSE06 missed the measured gap by 0.3 eV on average.", "The remaining notes are on the crystal's structure and ground state.", "Nearly all the compounds of Am from which the hull is built are copies of like elements' compounds, so a missing competing phase is likelier than usual.", "A partly filled 5f shell has several states in r²SCAN, and a calculation can end in one that is up to 0.1 eV per atom above the lowest, with another gap and another ranking of the magnetic orders. In our tests against measurement, r²SCAN bound trivalent americium too weakly, by about 0.8 eV for each Am atom, and tetravalent by 0.4. So it can make americium divalent where it really isn't.", "r²SCAN puts the filled 5f levels of americium too high and the empty ones too low, so the real gap may be much wider than r²SCAN's, as it was by 1.5 to 2 eV in our tests of three dioxides.", "r²SCAN can choose the wrong magnetic order, or give one to a crystal that really has none."], "caution": "Some of these results are doubtful; see the notes after them.", "values": {"refractive_index_at_long_wavelengths": 2.17, "electronic_permittivity": 4.72, "refractive_index_at_589_nm": 2.25, "abbe_number": 19, "onset_of_direct_absorption_at_1_per_μm_eV": 2.92, "onset_above_band_gap_eV": 0.27, "onset_of_direct_absorption_at_10_per_μm_eV": 4.04, "direct_absorption_at_589_nm_per_μm": 0, "efficiency_of_an_ideal_solar_cell_0.5_μm_thick_by_direct_absorption_percent": 3.6}, "structure": {"cell": {"a": 8.375}, "sites": [["Ba", "8c", 0.25, 0.25, 0.25], ["Am", "4a", 0, 0, 0], ["Ti", "4b", 0.5, 0.5, 0.5], ["O", "24e", 0.2638, 0, 0]], "relaxed_in": "r²SCAN", "starting_structure": "a guess, made by putting other elements into another crystal's structure, with its cell estimated from like compounds, by learned potentials and a fit to DFT's volumes"}, "ground_state": {"method": "r²SCAN", "program": "dft", "energy_above_hull_meV_per_atom": 25, "magnetic_order": "antiferromagnetic"}, "notes_on_the_results": {"notes": ["Every transition is moved up by 1.71 eV, which makes the least direct gap 2.78 eV, as in HSE06. The band gap in HSE06 is 2.65 eV, and without phonons nothing is absorbed between the two.", "The transition across r²SCAN's least direct gap is forbidden or nearly so: its Kane energy 2|p|²/m is under 0.01 eV. No transition at that point up to 3.0 eV higher has a mean Kane energy of 1 eV.", "Some polarisation reaches 1 per μm at 2.84 eV, but from 3.72 to 3.96 eV none does, and only at 3.97 eV do they all. In between, the strongest absorption falls back to 0.00 per μm, at 3.80 eV.", "Up to 10 eV, the mean ε₂, smoothed by 0.1 eV, has peaks of 0.42 at 3.6 eV, 2.7 at 4.9 eV and 5.5 at 7.0 eV.", "Sunlight (AM1.5G) offers 4.5 mA/cm² above the band gap of 2.65 eV, of which a film 500 nm thick on a mirror, with no reflection at its front, absorbs 1.7 by direct transitions. With only the radiative loss of a perfect absorber with that gap, a film's efficiency would be 3.6%. That is as uncertain as the absorption near the edge.", "The shift exceeds the gap that it corrects, so the strength of the absorption near the edge is uncertain. Where that absorption is strong, the index is uncertain too, even at long wavelengths. In a magnet one shift for all transitions is crude, and those within an ion's own shell, which colour many such crystals, are missing. Its magnetic order, with its orbitals, has less symmetry than the given structure, and so adds to any difference between polarisations. Domains, or warmth, would average that part out. With Am, spin–orbit coupling could lower the edge by anything from almost nothing to about 1.2 eV, and no value from this spectrum is corrected for that. If p, d or f levels of Am form a band edge, spin–orbit coupling mixes them, which can brighten a weak or forbidden transition, though not one that parity forbids, and can shrink the spread between polarisations. r²SCAN misplaces the f levels of Am, so the transitions from or to them are unreliable.", "The order of its spins splits polarisations that the given structure makes alike, so the spread of the onsets is unsure, and the birefringence may owe something to that order.", "A weaker band lies below the main absorption, and the onset at 1 per μm may be either's.", "The remaining notes are on the crystal's structure and ground state.", "The ground state's moments on americium are the spins alone, without the orbital moments that spin–orbit coupling brings. The real moments on americium, and their order, may be quite different, or they may vanish.", "A distortion to a lower symmetry strains the crystal by up to 1.4% and shifts atoms by up to 0.04 Å, which is averaged out in the structure that is given."]}, "run_times": {"this_property": ["HSE06 single point with band energies, 2 runs (20 atoms, 24 k-points, bands at 4 k-points, spin-polarised): 6.1 to 7.0 min each on 16 vCPUs (Intel Xeon).", "PBEsol+U single point, 2 runs (20 atoms, 15 k-points, spin-polarised): 30 to 38 s each on 4 vCPUs (Intel Xeon).", "PBEsol+U search for the lowest filling of the orbitals (20 atoms, 15 k-points, spin-polarised, light settings): 1.9 min on 4 vCPUs (Intel Xeon).", "r²SCAN single point with independent-particle optics, 2 runs (20 atoms, 147 k-points, spin-polarised): 69 s (1 k-point for the optics, 81 empty bands) and 33 min (117 empty bands, k·p interpolation between the k-points) on 16 vCPUs (Intel Xeon).", "Together these used 13 vCPU-hours."]}}